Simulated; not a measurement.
{"formula": "Hf2IrCu", "space_group": "Fm-3m", "property": "optical response and colour of a metal", "method": {"name": "r²SCAN", "program": "dft", "known_error": "In our tests on 21 metals, its reflectance near 633 nm missed the measured one by 4 percentage points in the median, but by 19 to 28 in copper, TiN and AuAl₂, and in an earlier test by 38 in VN."}, "notes": ["The spectrum is that of independent particles, without local fields or spin–orbit coupling. The free electrons' damping isn't calculated, but taken as 0.1 eV. The transitions between bands are smeared by 0.1 eV, and their lifetimes, which would smooth peaks and dips, are left out.", "A reflectance is a flat surface's at normal incidence, and the colour is that of its mirror reflection in daylight. They and ε are means over polarisations. The film is free-standing and has that mean ε, and the sunlight is AM1.5G. The sphere is far smaller than the wavelength, and a value for a range is a mean over photon energy. The dip is the lowest clear local minimum from 390 to 750 nm, and its place is only rough.", "r²SCAN puts the filled d bands of Cu too high, so any transitions from them begin too low, in a true metal by some tenths of an eV.", "The lowest plasmon is taken as the first energy at which ε₁ rises through zero with an ε₂ under 2, or under 5 if that zero is sharp. The strongest peak of energy loss can lie far higher. Over 8 eV ε₁ often grazes zero, so the plasmon can be many eV wide, and another zero could have counted. Its energy hasn't been tested against measurement."], "structure": {"cell": {"a": 6.497}, "sites": [["Hf", "8c", 0.25, 0.25, 0.25], ["Ir", "4a", 0, 0, 0], ["Cu", "4b", 0.5, 0.5, 0.5]], "relaxed_in": "r²SCAN", "starting_structure": "a calculated one from the Materials Project"}, "values": {"unscreened_plasma_energy_of_free_electrons_eV": 4.36, "lowest_plasmon_eV": 15.61, "interband_onset_eV": null, "reflectance_percent": {"450 nm": 32, "550 nm": 39, "633 nm": 54, "650 nm": 55}, "permittivity_at_633_nm": {"ε1": -4.3, "ε2": 13}, "dip_in_reflectance": {"wavelength_nm": 420, "reflectance_percent": 28}, "interband_ε2": {"0.5 eV": 69, "0.75 eV": 43, "1 eV": 36, "1.25 eV": 22, "1.5 eV": 20, "2 eV": 12, "3 eV": 6.1, "5 eV": 15}, "plasmonic_quality_−ε1/ε2_at_633_nm": 0.34, "colour_CIELAB": {"L*": 71, "a*": 8, "b*": 14, "C*": 16}, "sunlight_absorbed_by_an_opaque_piece_percent": 45, "daylight_through_a_10_nm_film_percent": 43, "absorption_of_a_small_sphere_in_water_um2_per_um3": {"400 to 700 nm": 20, "700 to 1350 nm": 6.3}, "mean_interband_ε2_from_800_to_2500_nm": 35}, "ground_state": {"method": "r²SCAN", "program": "dft", "energy_above_hull_meV_per_atom": 61, "magnetic_order": "none"}, "notes_on_the_results": {"notes": ["The mean ε₁ first rises through zero at 2.27 eV, but with an ε₂ of 8.1 that is too damped to count as a plasmon. The lowest zero that is sharp, or has little loss, is the plasmon at 15.61 eV.", "Up to 8 eV, the mean ε₂ of the transitions between bands has a local peak of 17 at 4.7 eV. It is already over 1 at 0.3 eV, the lowest energy that is looked at, so no onset is given. A clear window, in which it stays under 1 just above the plasmon, is looked for only where the plasmon lies under 5 eV.", "Between 0.5 and 5 eV, a small sphere of it in water absorbs with its most prominent peak at 2.21 eV, where its cross-section for each volume is 26 μm² per μm³ and ε is −1.1 + 8.4i. By 5 eV that cross-section has risen further, to 35. The sphere's plasmon needs ε₁ near −3.5 and a small ε₂.", "The remaining notes are on the crystal's structure and ground state.", "The crystal lies 61 meV per atom above another structure of this formula, one built by analogy with a form of Hf₂IrGa, in space group P2_1/m."]}, "run_times": {"this_property": ["r²SCAN single point with independent-particle optics (4 atoms, 1,024 k-points, 82 bands, k·p interpolation between the k-points): 29 s on 4 vCPUs (Intel Xeon)."]}}